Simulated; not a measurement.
{"material": "TiAl₂ on CdTe(110)", "family": "metallic compounds on III–V and II–VI semiconductors", "design": {"semiconductor": "CdTe", "face": "(110)", "contact": "TiAl2"}, "name": "TiAl₂ on CdTe(110)", "semiconductor": "CdTe", "semiconductor_face": "(110)", "contact": "TiAl2", "contact_structure": "relaxed from COD 1528043", "contact_space_group": "Cmmm", "spin": "none, so any magnetic order is left out", "terminating_element": null, "segregated_element": null, "method": "Periodic cells of alternating semiconductor and contact, each with two interfaces and its own orientation of the contact, which takes the strain. The learned potential PET-MAD chose each cell's endings and arrangement. Our DFT code then relaxed all but the semiconductor's middle in r²SCAN (PAW, 480 eV). A barrier joins r²SCAN's Fermi level to the bulk's HSE06 band edges through the electrostatic potential in that middle, with spin–orbit coupling in the valence edge. It and the interface energy are means of the cell's two interfaces. The interface energy is against the bulk semiconductor and the strained contact, whose strain energy is the learned potential's, at the chemical potentials given, which are in the middle of any range that is left free, and against the pure element for any added atoms. That with no reservoir has each cell at the potentials that favour it least, of those that the two crystals allow. A relaxation has settled once its forces are under 0.12 eV/Å and the next step promises under 0.03 eV, or once they are under 0.35 eV/Å and two steps have gained under 0.03 eV.", "check_against_measurements": {"summary": "This method failed its comparison with measurements on such contacts. Against 47 published barriers of cleanly laid contacts on III–V crystals, nearly all pure metals and two on an antimony-covered face, it was 0.30 eV off (root mean square), and 0.19 eV too low on average. The difference between two contacts on one crystal was 0.22 eV off, which is worse than the 0.17 eV of predicting none, though the difference between two semiconductors under one metal did beat that. These compounds, the ordered alloys and interface energies are unchecked. So these values are this method's, and aren't known to be a real contact's.", "properties": {}}, "notes": ["every interface is clean and at 0 K; the search lets the outer 3 to 4 Å of each crystal mix, which for a reactive metal can take up most or all of the contact, as that may be only 11 Å thick", "the search is short and can miss the lowest arrangement, and the barriers have no image lowering or band bending", "the k-mesh is shifted to leave out the zone's centre, so states at a band's very edge aren't sampled; a negative barrier means that the Fermi level lies in the band, and its size is rough", "VASP supplied the band edges' small steps from the k-mesh to the true extrema, and the spin–orbit shift", "the comparison with measurements above has no II–VI crystal; in a separate one, electron barriers on ZnS, ZnTe and CdTe were nearly 0.4 eV too low"], "caution": "Some of these results are doubtful; see the notes after them.", "electron_barrier_eV": -0.04, "hole_barrier_eV": 1.28, "hse06_band_gap_eV": 1.24, "interface_energy_J_per_m2": 1.1, "interface_energy_with_no_reservoir_J_per_m2": 1.59, "values_are": "means over the cells", "cells_without_a_result": 0, "barrier_standard_error_eV": 0.08, "barrier_standard_error_is": "from the 0.14 eV by which such a contact's cells usually scatter", "chemical_potentials_against_the_elements_eV": {"Cd": -0.57, "Te": -0.57, "Ti": -0.71, "Al": -0.36}, "cells": [{"contact_face": "(010)", "contact_strains_percent": [0.7, -3.2], "area_angstrom2": 91.3, "formula": "Al60Cd36Te39Ti36", "electron_barrier_eV": 0.05, "hole_barrier_eV": 1.19, "interface_energy_J_per_m2": 1.13, "rough_electron_barriers_at_the_semiconductors_upper_and_lower_faces_from_the_field_in_its_middle_eV": [0.0, 0.11], "k_mesh": [4, 2, 1], "largest_force_eV_per_angstrom": 0.046, "relaxation_settled": true, "thickest_mixed_layer_angstrom": 0.0, "contact_atoms": 96, "contact_atoms_over_3.6_angstrom_from_the_semiconductors": 72, "structure_from_the_learned_potential": {"lattice_angstrom": [[4.639, 6.561, 0.0], [-9.278, 6.561, 0.0], [3.763, 1.439, 44.977]], "species": ["Ti", "Ti", "Ti", "Ti", "Al", "Al", "Ti", "Ti", "Al", "Al", "Al", "Al", "Al", "Al", "Al", "Al", "Al", "Al", "Ti", "Ti", "Ti", "Ti", "Ti", "Ti", "Te", "Te", "Cd", "Te", "Te", "Cd", "Cd", "Te", "Te", "Cd", "Cd", "Te", "Te", "Cd", "Te", "Te", "Te", "Cd", "Cd", "Cd", "Te", "Te", "Te", "Cd", "Cd", "Cd", "Te", "Te", "Te", "Cd", "Cd", "Cd", "Te", "Te", "Te", "Cd", "Cd", "Cd", "Te", "Te", "Te", "Cd", "Cd", "Cd", "Te", "Te", "Te", "Cd", "Cd", "Cd", "Te", "Te", "Te", "Cd", "Cd", "Cd", "Cd", "Cd", "Cd", "Te", "Te", "Te", "Cd", "Cd", "Te", "Te", "Te", "Cd", "Te", "Cd", "Cd", "Cd", "Te", "Te", "Te", "Ti", "Ti", "Ti", "Ti", "Ti", "Ti", "Al", "Al", "Al", "Al", "Al", "Al", "Al", "Al", "Al", "Al", "Al", "Al", "Ti", "Ti", "Ti", "Ti", "Ti", "Ti", "Al", "Al", "Al", "Al", "Al", "Al", "Al", "Al", "Al", "Al", "Al", "Al", "Ti", "Ti", "Ti", "Ti", "Ti", "Ti", "Al", "Al", "Al", "Al", "Al", "Al", "Al", "Al", "Al", "Al", "Al", "Al", "Ti", "Ti", "Ti", "Ti", "Ti", "Ti", "Al", "Al", "Al", "Al", "Al", "Al", "Al", "Al", "Al", "Al", "Al", "Al"], "cartesian_positions_angstrom": [[1.404, 8.327, -16.425], [-7.132, 9.41, -16.414], [-4.796, 12.717, -16.38], [-0.91, 5.045, -16.363], [-0.537, 2.316, -16.285], [1.758, 5.61, -16.275], [-1.683, 10.512, -16.27], [-4.0, 7.217, -16.268], [-6.742, 6.701, -16.191], [-1.257, 7.752, -16.189], [-3.598, 4.485, -16.169], [-4.405, 9.968, -16.171], [3.179, 4.545, -14.422], [-2.013, 3.312, -14.385], [-5.186, 5.604, -14.345], [-8.329, 7.864, -14.337], [-2.747, 8.798, -14.342], [0.327, 6.688, -14.293], [2.97, 7.229, -14.226], [0.586, 3.974, -14.177], [-5.586, 8.492, -14.103], [0.001, 9.412, -14.092], [-3.481, 11.588, -14.015], [-2.363, 5.967, -14.0], [-6.669, 6.665, -12.348], [-3.975, 9.591, -12.094], [1.718, 8.466, -11.933], [-3.979, 4.802, -11.955], [3.779, 6.102, -11.89], [-1.288, 8.07, -11.885], [2.18, 3.38, -11.83], [-0.473, 4.92, -11.783], [-6.928, 8.509, -9.286], [0.113, 6.254, -9.176], [-4.705, 6.659, -9.365], [2.158, 8.212, -9.142], [-2.186, 7.944, -9.174], [0.029, 0.346, -9.174], [-4.729, 4.998, -7.05], [-4.554, 11.564, -7.054], [-0.004, 4.775, -6.842], [-2.307, 9.813, -6.968], [-6.842, 9.918, -6.844], [-2.45, 3.364, -6.862], [-2.32, 8.201, -4.639], [-6.959, 8.201, -4.639], [-2.32, 1.64, -4.639], [-4.639, 6.561, -4.639], [-9.278, 6.561, -4.639], [0.0, 6.561, -4.639], [-4.639, 4.92, -2.32], [-4.639, 11.481, -2.32], [0.0, 4.92, -2.32], [-2.32, 9.841, -2.32], [-6.959, 9.841, -2.32], [-2.32, 3.28, -2.32], [-2.32, 8.201, 0.0], [-6.959, 8.201, 0.0], [-2.32, 1.64, 0.0], [-4.639, 6.561, 0.0], [-9.278, 6.561, 0.0], [0.0, 6.561, 0.0], [-4.639, 4.92, 2.32], [-4.639, 11.481, 2.32], [0.0, 4.92, 2.32], [-2.32, 9.841, 2.32], [-6.959, 9.841, 2.32], [-2.32, 3.28, 2.32], [-2.32, 8.201, 4.639], [-6.959, 8.201, 4.639], [-2.32, 1.64, 4.639], [-4.639, 6.561, 4.639], [-9.278, 6.561, 4.639], [0.0, 6.561, 4.639], [-4.636, 4.941, 6.979], [-4.639, 11.473, 6.949], [-0.011, 4.877, 6.925], [-2.306, 9.864, 6.92], [-6.948, 9.825, 6.954], [-2.344, 3.263, 6.958], [-0.062, 6.55, 9.175], [0.023, 0.033, 9.21], [-4.644, 6.614, 9.265], [2.291, 8.137, 9.268], [-2.324, 8.236, 9.272], [-6.969, 8.243, 9.331], [-2.284, 9.999, 11.443], [-2.27, 3.234, 11.516], [-0.072, 4.996, 11.537], [-4.652, 11.52, 11.541], [-4.529, 4.939, 11.564], [2.323, 3.312, 11.679], [-6.678, 7.936, 13.882], [-1.344, 5.938, 13.998], [-4.246, 12.496, 14.157], [-4.29, 6.118, 14.181], [-1.428, 2.073, 14.259], [-1.988, 9.596, 14.369], [1.749, 4.884, 14.648], [0.474, 3.014, 16.276], [2.995, 6.62, 16.346], [-5.645, 7.572, 16.423], [-0.34, 8.713, 16.42], [-3.313, 10.825, 16.478], [-2.638, 5.461, 16.483], [0.077, 5.976, 16.552], [-5.972, 10.297, 16.618], [-2.999, 8.116, 16.629], [-5.281, 4.878, 16.634], [-2.298, 2.749, 16.697], [-8.29, 6.933, 16.693], [1.676, 4.85, 18.422], [-0.631, 1.565, 18.451], [-1.426, 7.049, 18.502], [-4.492, 9.211, 18.526], [-6.808, 5.926, 18.539], [-3.773, 3.78, 18.538], [1.28, 7.571, 18.598], [-1.018, 4.318, 18.6], [-7.192, 8.686, 18.62], [-1.806, 9.765, 18.675], [-4.904, 11.93, 18.675], [-4.122, 6.488, 18.717], [-2.182, 2.659, 20.56], [0.133, 5.941, 20.566], [-5.28, 4.844, 20.624], [-2.956, 8.125, 20.615], [-8.376, 7.038, 20.581], [-6.057, 10.313, 20.587], [-2.563, 5.388, 20.598], [-0.248, 8.672, 20.59], [-5.674, 7.586, 20.608], [-3.344, 10.86, 20.609], [0.517, 3.211, 20.552], [2.83, 6.495, 20.564], [-1.021, 4.297, 22.502], [1.296, 7.579, 22.501], [-4.112, 6.483, 22.523], [-1.791, 9.761, 22.524], [-7.223, 8.681, 22.502], [-4.902, 11.96, 22.502], [-3.724, 3.749, 22.678], [-1.405, 7.029, 22.679], [-6.827, 5.941, 22.685], [-4.505, 9.221, 22.686], [-0.647, 1.572, 22.663], [1.673, 4.852, 22.664], [-2.192, 2.665, 24.599], [0.127, 5.946, 24.597], [-5.267, 4.838, 24.605], [-2.946, 8.119, 24.606], [-8.374, 7.035, 24.579], [-6.055, 10.317, 24.579], [-2.571, 5.392, 24.776], [-0.248, 8.67, 24.778], [-5.651, 7.568, 24.762], [-3.333, 10.852, 24.763], [0.507, 3.215, 24.75], [2.826, 6.497, 24.75], [-3.727, 3.75, 26.728], [-1.404, 7.029, 26.726], [-6.817, 5.933, 26.672], [-4.5, 9.213, 26.658], [-0.644, 1.568, 26.653], [1.676, 4.854, 26.657], [-4.106, 6.476, 26.715], [-1.78, 9.755, 26.707], [-7.208, 8.672, 26.646], [-4.898, 11.96, 26.65], [-1.036, 4.311, 26.694], [1.29, 7.584, 26.707]]}, "structure_relaxed_in_r2scan": {"lattice_angstrom": [[4.639, 6.561, 0.0], [-9.278, 6.561, 0.0], [3.777, 1.434, 45.003]], "species": ["Ti", "Ti", "Ti", "Ti", "Al", "Al", "Ti", "Ti", "Al", "Al", "Al", "Al", "Al", "Al", "Al", "Al", "Al", "Al", "Ti", "Ti", "Ti", "Ti", "Ti", "Ti", "Te", "Te", "Cd", "Te", "Te", "Cd", "Cd", "Te", "Te", "Cd", "Cd", "Te", "Te", "Cd", "Te", "Te", "Te", "Cd", "Cd", "Cd", "Te", "Te", "Te", "Cd", "Cd", "Cd", "Te", "Te", "Te", "Cd", "Cd", "Cd", "Te", "Te", "Te", "Cd", "Cd", "Cd", "Te", "Te", "Te", "Cd", "Cd", "Cd", "Te", "Te", "Te", "Cd", "Cd", "Cd", "Te", "Te", "Te", "Cd", "Cd", "Cd", "Cd", "Cd", "Cd", "Te", "Te", "Te", "Cd", "Cd", "Te", "Te", "Te", "Cd", "Te", "Cd", "Cd", "Cd", "Te", "Te", "Te", "Ti", "Ti", "Ti", "Ti", "Ti", "Ti", "Al", "Al", "Al", "Al", "Al", "Al", "Al", "Al", "Al", "Al", "Al", "Al", "Ti", "Ti", "Ti", "Ti", "Ti", "Ti", "Al", "Al", "Al", "Al", "Al", "Al", "Al", "Al", "Al", "Al", "Al", "Al", "Ti", "Ti", "Ti", "Ti", "Ti", "Ti", "Al", "Al", "Al", "Al", "Al", "Al", "Al", "Al", "Al", "Al", "Al", "Al", "Ti", "Ti", "Ti", "Ti", "Ti", "Ti", "Al", "Al", "Al", "Al", "Al", "Al", "Al", "Al", "Al", "Al", "Al", "Al"], "cartesian_positions_angstrom": [[1.4, 8.334, -16.45], [-7.153, 9.412, -16.446], [-4.791, 12.742, -16.418], [-0.929, 5.055, -16.403], [-0.555, 2.332, -16.298], [1.747, 5.617, -16.286], [-1.697, 10.541, -16.309], [-4.019, 7.224, -16.311], [-6.748, 6.719, -16.214], [-1.268, 7.769, -16.191], [-3.609, 4.487, -16.171], [-4.434, 9.981, -16.181], [3.173, 4.54, -14.445], [-2.015, 3.312, -14.396], [-5.203, 5.62, -14.343], [-8.353, 7.882, -14.378], [-2.771, 8.819, -14.359], [0.298, 6.709, -14.33], [2.931, 7.207, -14.243], [0.583, 4.03, -14.193], [-5.581, 8.543, -14.115], [0.0, 9.423, -14.078], [-3.512, 11.564, -14.046], [-2.378, 5.975, -14.018], [-6.757, 6.709, -12.435], [-3.962, 9.585, -12.098], [1.746, 8.465, -11.927], [-3.996, 4.851, -11.961], [3.76, 6.087, -11.868], [-1.276, 8.022, -11.876], [2.186, 3.43, -11.822], [-0.494, 4.82, -11.715], [-6.863, 8.449, -9.288], [0.136, 6.231, -9.186], [-4.616, 6.615, -9.415], [2.162, 8.217, -9.114], [-2.143, 7.945, -9.115], [0.038, 0.376, -9.21], [-4.719, 5.006, -7.03], [-4.559, 11.581, -7.05], [0.017, 4.758, -6.823], [-2.313, 9.831, -6.976], [-6.819, 9.893, -6.88], [-2.449, 3.37, -6.872], [-2.32, 8.201, -4.639], [-6.959, 8.201, -4.639], [-2.32, 1.64, -4.639], [-4.639, 6.561, -4.639], [-9.278, 6.561, -4.639], [0.0, 6.561, -4.639], [-4.639, 4.92, -2.32], [-4.639, 11.481, -2.32], [0.0, 4.92, -2.32], [-2.32, 9.841, -2.32], [-6.959, 9.841, -2.32], [-2.32, 3.28, -2.32], [-2.32, 8.201, 0.0], [-6.959, 8.201, 0.0], [-2.32, 1.64, 0.0], [-4.639, 6.561, 0.0], [-9.278, 6.561, 0.0], [0.0, 6.561, 0.0], [-4.639, 4.92, 2.32], [-4.639, 11.481, 2.32], [0.0, 4.92, 2.32], [-2.32, 9.841, 2.32], [-6.959, 9.841, 2.32], [-2.32, 3.28, 2.32], [-2.32, 8.201, 4.639], [-6.959, 8.201, 4.639], [-2.32, 1.64, 4.639], [-4.639, 6.561, 4.639], [-9.278, 6.561, 4.639], [0.0, 6.561, 4.639], [-4.638, 4.934, 6.962], [-4.645, 11.471, 6.937], [-0.011, 4.879, 6.914], [-2.314, 9.855, 6.942], [-6.954, 9.818, 6.972], [-2.343, 3.263, 6.97], [-0.058, 6.528, 9.192], [0.009, 0.027, 9.213], [-4.648, 6.59, 9.266], [2.279, 8.14, 9.264], [-2.323, 8.22, 9.27], [-6.971, 8.221, 9.317], [-2.308, 10.026, 11.428], [-2.309, 3.254, 11.529], [-0.058, 4.946, 11.517], [-4.693, 11.493, 11.508], [-4.565, 4.966, 11.584], [2.31, 3.253, 11.706], [-6.753, 7.937, 13.914], [-1.365, 5.8, 14.023], [-4.262, 12.41, 14.161], [-4.253, 6.162, 14.226], [-1.407, 2.011, 14.251], [-2.033, 9.558, 14.351], [1.715, 4.888, 14.67], [0.501, 2.989, 16.278], [3.015, 6.611, 16.352], [-5.642, 7.565, 16.451], [-0.31, 8.709, 16.441], [-3.316, 10.849, 16.508], [-2.659, 5.493, 16.526], [0.077, 5.955, 16.583], [-5.971, 10.291, 16.616], [-2.999, 8.131, 16.613], [-5.275, 4.879, 16.656], [-2.273, 2.766, 16.672], [-8.279, 6.94, 16.698], [1.693, 4.854, 18.439], [-0.621, 1.563, 18.434], [-1.433, 7.067, 18.491], [-4.481, 9.214, 18.513], [-6.802, 5.938, 18.539], [-3.756, 3.786, 18.525], [1.282, 7.578, 18.602], [-1.0, 4.321, 18.621], [-7.188, 8.708, 18.645], [-1.792, 9.778, 18.691], [-4.905, 11.93, 18.677], [-4.12, 6.491, 18.746], [-2.176, 2.662, 20.573], [0.138, 5.95, 20.58], [-5.271, 4.853, 20.632], [-2.95, 8.133, 20.616], [-8.373, 7.047, 20.584], [-6.052, 10.321, 20.599], [-2.554, 5.397, 20.607], [-0.246, 8.675, 20.597], [-5.666, 7.594, 20.615], [-3.34, 10.863, 20.612], [0.527, 3.222, 20.566], [2.832, 6.492, 20.57], [-1.02, 4.301, 22.506], [1.3, 7.588, 22.51], [-4.107, 6.493, 22.531], [-1.79, 9.772, 22.523], [-7.216, 8.682, 22.504], [-4.891, 11.966, 22.505], [-3.724, 3.756, 22.697], [-1.403, 7.038, 22.697], [-6.819, 5.947, 22.695], [-4.501, 9.229, 22.696], [-0.639, 1.575, 22.675], [1.682, 4.856, 22.673], [-2.187, 2.672, 24.595], [0.134, 5.949, 24.598], [-5.269, 4.848, 24.604], [-2.945, 8.128, 24.603], [-8.369, 7.041, 24.575], [-6.05, 10.322, 24.576], [-2.566, 5.396, 24.789], [-0.24, 8.678, 24.789], [-5.655, 7.578, 24.765], [-3.332, 10.866, 24.76], [0.509, 3.216, 24.75], [2.836, 6.507, 24.754], [-3.727, 3.759, 26.727], [-1.4, 7.034, 26.723], [-6.82, 5.943, 26.68], [-4.497, 9.223, 26.654], [-0.639, 1.573, 26.66], [1.678, 4.859, 26.664], [-4.105, 6.49, 26.71], [-1.786, 9.761, 26.704], [-7.206, 8.68, 26.647], [-4.898, 11.964, 26.652], [-1.028, 4.313, 26.7], [1.296, 7.587, 26.71]]}}, {"contact_face": "(010)", "contact_strains_percent": [2.6, -5.1], "area_angstrom2": 91.3, "formula": "Al66Cd34Te37Ti30", "electron_barrier_eV": -0.17, "hole_barrier_eV": 1.41, "interface_energy_J_per_m2": 1.01, "rough_electron_barriers_at_the_semiconductors_upper_and_lower_faces_from_the_field_in_its_middle_eV": [-0.07, -0.27], "k_mesh": [4, 2, 1], "largest_force_eV_per_angstrom": 0.098, "relaxation_settled": true, "thickest_mixed_layer_angstrom": 0.0, "contact_atoms": 96, "contact_atoms_over_3.6_angstrom_from_the_semiconductors": 72, "structure_from_the_learned_potential": {"lattice_angstrom": [[4.639, 6.561, 0.0], [-9.278, 6.561, 0.0], [-2.142, 3.707, 44.882]], "species": ["Al", "Al", "Al", "Al", "Al", "Al", "Ti", "Ti", "Ti", "Ti", "Ti", "Ti", "Al", "Al", "Al", "Al", "Al", "Al", "Al", "Al", "Al", "Al", "Al", "Al", "Te", "Te", "Te", "Te", "Cd", "Te", "Te", "Te", "Cd", "Cd", "Cd", "Te", "Te", "Te", "Cd", "Cd", "Cd", "Te", "Te", "Te", "Cd", "Cd", "Cd", "Te", "Te", "Te", "Cd", "Cd", "Cd", "Te", "Te", "Te", "Cd", "Cd", "Cd", "Te", "Te", "Te", "Cd", "Cd", "Cd", "Te", "Te", "Te", "Cd", "Cd", "Cd", "Te", "Te", "Te", "Cd", "Cd", "Cd", "Cd", "Cd", "Te", "Cd", "Te", "Te", "Cd", "Te", "Cd", "Te", "Te", "Cd", "Cd", "Te", "Cd", "Cd", "Te", "Te", "Al", "Al", "Al", "Al", "Al", "Al", "Ti", "Ti", "Ti", "Ti", "Ti", "Ti", "Al", "Al", "Al", "Al", "Al", "Al", "Al", "Al", "Al", "Al", "Al", "Al", "Ti", "Ti", "Ti", "Ti", "Ti", "Ti", "Al", "Al", "Al", "Al", "Al", "Al", "Al", "Al", "Al", "Al", "Al", "Al", "Ti", "Ti", "Ti", "Ti", "Ti", "Ti", "Al", "Al", "Al", "Al", "Al", "Al", "Al", "Al", "Al", "Al", "Al", "Al", "Ti", "Ti", "Ti", "Ti", "Ti", "Ti", "Al", "Al", "Al", "Al", "Al", "Al"], "cartesian_positions_angstrom": [[-2.984, 7.894, -16.609], [-2.196, 2.418, -16.588], [-8.418, 6.817, -16.5], [-6.04, 10.059, -16.49], [-5.275, 4.6, -16.472], [0.091, 5.718, -16.445], [-0.274, 8.43, -16.266], [-2.581, 5.157, -16.262], [-3.338, 10.637, -16.266], [2.79, 6.228, -16.252], [-5.695, 7.325, -16.248], [0.517, 2.998, -16.23], [-0.715, 1.36, -14.412], [-6.851, 5.707, -14.388], [-3.694, 3.48, -14.396], [-4.415, 8.916, -14.389], [-1.556, 6.885, -14.347], [1.676, 4.608, -14.341], [-4.911, 11.702, -14.344], [-1.819, 9.523, -14.35], [-4.132, 6.25, -14.34], [1.274, 7.373, -14.327], [-7.211, 8.448, -14.314], [-1.077, 4.04, -14.302], [-5.913, 10.019, -12.378], [-8.507, 6.843, -12.375], [-5.198, 4.543, -12.341], [-0.002, 5.798, -12.322], [-2.22, 2.416, -12.103], [-2.409, 8.416, -9.559], [-2.331, 1.68, -9.381], [-6.962, 8.352, -9.283], [-0.182, 6.844, -9.097], [0.074, 0.315, -8.74], [-4.624, 6.976, -8.71], [-4.667, 4.857, -6.929], [-4.629, 11.4, -6.893], [-0.007, 4.965, -7.018], [-2.317, 9.704, -7.05], [-6.992, 9.836, -6.926], [-2.302, 3.317, -6.941], [-2.32, 8.201, -4.639], [-6.959, 8.201, -4.639], [-2.32, 1.64, -4.639], [-4.639, 6.561, -4.639], [-9.278, 6.561, -4.639], [0.0, 6.561, -4.639], [-4.639, 4.92, -2.32], [-4.639, 11.481, -2.32], [0.0, 4.92, -2.32], [-2.32, 9.841, -2.32], [-6.959, 9.841, -2.32], [-2.32, 3.28, -2.32], [-2.32, 8.201, 0.0], [-6.959, 8.201, 0.0], [-2.32, 1.64, 0.0], [-4.639, 6.561, 0.0], [-9.278, 6.561, 0.0], [0.0, 6.561, 0.0], [-4.639, 4.92, 2.32], [-4.639, 11.481, 2.32], [0.0, 4.92, 2.32], [-2.32, 9.841, 2.32], [-6.959, 9.841, 2.32], [-2.32, 3.28, 2.32], [-2.32, 8.201, 4.639], [-6.959, 8.201, 4.639], [-2.32, 1.64, 4.639], [-4.639, 6.561, 4.639], [-9.278, 6.561, 4.639], [0.0, 6.561, 4.639], [-4.678, 4.881, 6.962], [-4.604, 11.494, 6.954], [0.006, 4.916, 6.955], [-2.343, 9.782, 6.979], [-6.925, 9.875, 6.906], [-2.326, 3.302, 6.919], [-0.019, 6.666, 9.167], [-9.182, 6.665, 9.166], [-2.287, 1.632, 9.242], [-4.714, 6.462, 9.295], [-2.422, 8.12, 9.314], [-6.879, 8.293, 9.292], [2.442, 3.609, 11.378], [-0.017, 4.982, 11.486], [-2.292, 3.294, 11.497], [-4.752, 4.671, 11.537], [-4.454, 11.687, 11.542], [-2.488, 9.583, 11.731], [-8.374, 6.238, 14.087], [-3.066, 7.864, 14.152], [-5.684, 4.945, 14.148], [-0.126, 5.649, 14.163], [-2.409, 2.264, 14.255], [-6.447, 9.883, 14.325], [-1.99, 9.473, 16.153], [-7.497, 8.244, 16.196], [-1.244, 3.971, 16.198], [1.033, 7.204, 16.219], [-5.125, 11.607, 16.257], [-4.341, 6.129, 16.269], [-4.722, 8.854, 16.346], [-1.632, 6.688, 16.415], [-3.961, 3.425, 16.415], [-0.873, 1.168, 16.418], [1.415, 4.499, 16.456], [-7.061, 5.584, 16.468], [0.29, 2.842, 18.288], [-0.485, 8.334, 18.286], [-2.416, 2.309, 18.291], [-3.182, 7.779, 18.292], [-6.281, 9.954, 18.299], [-3.569, 10.491, 18.298], [-5.895, 7.239, 18.298], [-2.793, 5.039, 18.306], [2.602, 6.128, 18.313], [-5.497, 4.51, 18.334], [-0.106, 5.593, 18.341], [-8.611, 6.663, 18.343], [1.453, 4.482, 20.211], [-4.73, 8.861, 20.194], [-1.648, 6.689, 20.209], [-0.877, 1.217, 20.203], [-7.052, 5.583, 20.22], [-3.954, 3.391, 20.207], [-7.44, 8.318, 20.418], [-4.346, 6.132, 20.413], [-1.257, 3.948, 20.419], [-5.121, 11.597, 20.415], [-2.026, 9.413, 20.417], [1.059, 7.226, 20.418], [-6.278, 9.958, 22.286], [-3.189, 7.773, 22.288], [-0.097, 5.587, 22.288], [-8.605, 6.682, 22.286], [-5.502, 4.49, 22.288], [-2.415, 2.306, 22.29], [0.291, 2.855, 22.501], [-5.896, 7.221, 22.5], [-2.8, 5.039, 22.504], [2.607, 6.13, 22.5], [-3.571, 10.508, 22.5], [-0.483, 8.317, 22.503], [-7.442, 8.323, 24.4], [-4.347, 6.134, 24.399], [-1.25, 3.944, 24.404], [-5.118, 11.6, 24.392], [-2.023, 9.41, 24.402], [1.061, 7.231, 24.403], [-0.866, 1.214, 24.402], [-7.051, 5.584, 24.399], [-3.96, 3.395, 24.406], [1.45, 4.49, 24.404], [-4.732, 8.864, 24.399], [-1.637, 6.68, 24.407], [0.296, 2.847, 26.318], [-5.896, 7.227, 26.292], [-2.797, 5.033, 26.278], [2.61, 6.132, 26.271], [-3.567, 10.497, 26.287], [-0.482, 8.318, 26.324], [-8.594, 6.68, 26.512], [-5.511, 4.484, 26.521], [-2.415, 2.304, 26.533], [-6.282, 9.955, 26.517], [-3.178, 7.775, 26.526], [-0.095, 5.587, 26.539]]}, "structure_relaxed_in_r2scan": {"lattice_angstrom": [[4.639, 6.561, 0.0], [-9.278, 6.561, 0.0], [-2.152, 3.711, 44.861]], "species": ["Al", "Al", "Al", "Al", "Al", "Al", "Ti", "Ti", "Ti", "Ti", "Ti", "Ti", "Al", "Al", "Al", "Al", "Al", "Al", "Al", "Al", "Al", "Al", "Al", "Al", "Te", "Te", "Te", "Te", "Cd", "Te", "Te", "Te", "Cd", "Cd", "Cd", "Te", "Te", "Te", "Cd", "Cd", "Cd", "Te", "Te", "Te", "Cd", "Cd", "Cd", "Te", "Te", "Te", "Cd", "Cd", "Cd", "Te", "Te", "Te", "Cd", "Cd", "Cd", "Te", "Te", "Te", "Cd", "Cd", "Cd", "Te", "Te", "Te", "Cd", "Cd", "Cd", "Te", "Te", "Te", "Cd", "Cd", "Cd", "Cd", "Cd", "Te", "Cd", "Te", "Te", "Cd", "Te", "Cd", "Te", "Te", "Cd", "Cd", "Te", "Cd", "Cd", "Te", "Te", "Al", "Al", "Al", "Al", "Al", "Al", "Ti", "Ti", "Ti", "Ti", "Ti", "Ti", "Al", "Al", "Al", "Al", "Al", "Al", "Al", "Al", "Al", "Al", "Al", "Al", "Ti", "Ti", "Ti", "Ti", "Ti", "Ti", "Al", "Al", "Al", "Al", "Al", "Al", "Al", "Al", "Al", "Al", "Al", "Al", "Ti", "Ti", "Ti", "Ti", "Ti", "Ti", "Al", "Al", "Al", "Al", "Al", "Al", "Al", "Al", "Al", "Al", "Al", "Al", "Ti", "Ti", "Ti", "Ti", "Ti", "Ti", "Al", "Al", "Al", "Al", "Al", "Al"], "cartesian_positions_angstrom": [[-2.968, 7.886, -16.549], [-2.204, 2.423, -16.532], [-8.39, 6.796, -16.456], [-6.037, 10.056, -16.443], [-5.276, 4.6, -16.44], [0.093, 5.718, -16.432], [-0.281, 8.431, -16.232], [-2.586, 5.168, -16.234], [-3.33, 10.609, -16.241], [2.801, 6.238, -16.23], [-5.662, 7.326, -16.228], [0.511, 2.986, -16.215], [-0.673, 1.329, -14.39], [-6.834, 5.694, -14.399], [-3.73, 3.506, -14.38], [-4.411, 8.916, -14.333], [-1.554, 6.884, -14.293], [1.692, 4.595, -14.371], [-4.894, 11.683, -14.334], [-1.829, 9.516, -14.268], [-4.127, 6.27, -14.268], [1.253, 7.332, -14.322], [-7.188, 8.436, -14.3], [-1.049, 4.07, -14.317], [-5.93, 10.031, -12.348], [-8.496, 6.819, -12.331], [-5.165, 4.562, -12.266], [-0.018, 5.772, -12.24], [-2.211, 2.415, -12.185], [-2.417, 8.374, -9.57], [-2.338, 1.695, -9.392], [-6.962, 8.342, -9.265], [-0.153, 6.798, -9.222], [0.047, 0.303, -8.818], [-4.634, 6.947, -8.739], [-4.669, 4.845, -6.92], [-4.63, 11.416, -6.902], [-0.014, 4.986, -7.03], [-2.33, 9.69, -7.092], [-7.0, 9.85, -6.942], [-2.295, 3.301, -6.985], [-2.32, 8.201, -4.639], [-6.959, 8.201, -4.639], [-2.32, 1.64, -4.639], [-4.639, 6.561, -4.639], [-9.278, 6.561, -4.639], [0.0, 6.561, -4.639], [-4.639, 4.92, -2.32], [-4.639, 11.481, -2.32], [0.0, 4.92, -2.32], [-2.32, 9.841, -2.32], [-6.959, 9.841, -2.32], [-2.32, 3.28, -2.32], [-2.32, 8.201, 0.0], [-6.959, 8.201, 0.0], [-2.32, 1.64, 0.0], [-4.639, 6.561, 0.0], [-9.278, 6.561, 0.0], [0.0, 6.561, 0.0], [-4.639, 4.92, 2.32], [-4.639, 11.481, 2.32], [0.0, 4.92, 2.32], [-2.32, 9.841, 2.32], [-6.959, 9.841, 2.32], [-2.32, 3.28, 2.32], [-2.32, 8.201, 4.639], [-6.959, 8.201, 4.639], [-2.32, 1.64, 4.639], [-4.639, 6.561, 4.639], [-9.278, 6.561, 4.639], [0.0, 6.561, 4.639], [-4.673, 4.893, 6.943], [-4.606, 11.495, 6.934], [0.008, 4.924, 6.941], [-2.337, 9.792, 7.004], [-6.929, 9.87, 6.945], [-2.325, 3.304, 6.954], [-0.02, 6.675, 9.182], [-9.183, 6.645, 9.191], [-2.28, 1.633, 9.232], [-4.703, 6.463, 9.316], [-2.416, 8.137, 9.302], [-6.882, 8.289, 9.294], [2.445, 3.626, 11.392], [-0.019, 4.986, 11.462], [-2.294, 3.288, 11.537], [-4.737, 4.685, 11.523], [-4.457, 11.688, 11.543], [-2.457, 9.595, 11.784], [-8.35, 6.25, 14.11], [-3.01, 7.798, 14.07], [-5.693, 4.99, 14.15], [-0.132, 5.711, 14.164], [-2.425, 2.236, 14.218], [-6.488, 9.873, 14.297], [-2.001, 9.454, 16.153], [-7.485, 8.258, 16.225], [-1.266, 3.937, 16.221], [1.055, 7.228, 16.279], [-5.14, 11.6, 16.263], [-4.328, 6.109, 16.297], [-4.71, 8.848, 16.316], [-1.62, 6.682, 16.431], [-3.962, 3.411, 16.429], [-0.876, 1.174, 16.43], [1.4, 4.506, 16.455], [-7.063, 5.577, 16.469], [0.286, 2.846, 18.282], [-0.494, 8.33, 18.288], [-2.417, 2.304, 18.298], [-3.191, 7.779, 18.285], [-6.278, 9.942, 18.284], [-3.566, 10.492, 18.279], [-5.9, 7.228, 18.28], [-2.794, 5.035, 18.3], [2.599, 6.125, 18.304], [-5.493, 4.492, 18.336], [-0.108, 5.587, 18.336], [-8.619, 6.67, 18.342], [1.455, 4.477, 20.212], [-4.732, 8.864, 20.204], [-1.654, 6.692, 20.209], [-0.888, 1.227, 20.22], [-7.054, 5.58, 20.21], [-3.948, 3.381, 20.222], [-7.442, 8.312, 20.407], [-4.349, 6.125, 20.411], [-1.256, 3.952, 20.421], [-5.122, 11.6, 20.408], [-2.025, 9.415, 20.413], [1.056, 7.219, 20.419], [-6.278, 9.958, 22.294], [-3.189, 7.77, 22.297], [-0.099, 5.587, 22.303], [-8.602, 6.677, 22.3], [-5.506, 4.493, 22.305], [-2.417, 2.306, 22.306], [0.292, 2.852, 22.496], [-5.895, 7.224, 22.493], [-2.805, 5.038, 22.502], [2.609, 6.132, 22.496], [-3.572, 10.505, 22.489], [-0.483, 8.319, 22.502], [-7.439, 8.32, 24.408], [-4.348, 6.132, 24.407], [-1.258, 3.944, 24.416], [-5.121, 11.598, 24.395], [-2.026, 9.409, 24.408], [1.062, 7.23, 24.411], [-0.869, 1.214, 24.401], [-7.054, 5.584, 24.398], [-3.962, 3.395, 24.408], [1.447, 4.491, 24.403], [-4.734, 8.865, 24.393], [-1.64, 6.679, 24.41], [0.295, 2.848, 26.323], [-5.896, 7.227, 26.305], [-2.803, 5.039, 26.312], [2.605, 6.134, 26.288], [-3.569, 10.501, 26.287], [-0.485, 8.32, 26.33], [-8.597, 6.671, 26.516], [-5.516, 4.49, 26.531], [-2.419, 2.303, 26.539], [-6.275, 9.96, 26.517], [-3.188, 7.777, 26.531], [-0.096, 5.588, 26.546]]}}, {"contact_face": "(001)", "contact_strains_percent": [2.6, -5.9], "area_angstrom2": 91.3, "formula": "Al60Cd33Te39Ti25", "electron_barrier_eV": -0.01, "hole_barrier_eV": 1.25, "interface_energy_J_per_m2": 1.16, "rough_electron_barriers_at_the_semiconductors_upper_and_lower_faces_from_the_field_in_its_middle_eV": [-0.11, 0.1], "k_mesh": [4, 2, 1], "largest_force_eV_per_angstrom": 0.068, "relaxation_settled": true, "thickest_mixed_layer_angstrom": 0.5, "contact_atoms": 85, "contact_atoms_over_3.6_angstrom_from_the_semiconductors": 61, "structure_from_the_learned_potential": {"lattice_angstrom": [[4.639, 6.561, 0.0], [-9.278, 6.561, 0.0], [-4.867, 1.688, 43.214]], "species": ["Al", "Al", "Al", "Ti", "Ti", "Ti", "Ti", "Al", "Ti", "Ti", "Ti", "Ti", "Al", "Al", "Al", "Al", "Al", "Al", "Al", "Al", "Al", "Al", "Al", "Al", "Te", "Te", "Cd", "Te", "Ti", "Te", "Te", "Te", "Cd", "Te", "Cd", "Cd", "Te", "Te", "Te", "Cd", "Cd", "Cd", "Te", "Te", "Te", "Cd", "Cd", "Cd", "Te", "Te", "Te", "Cd", "Cd", "Cd", "Te", "Te", "Te", "Cd", "Cd", "Cd", "Te", "Te", "Te", "Cd", "Cd", "Cd", "Te", "Te", "Te", "Cd", "Cd", "Cd", "Te", "Te", "Te", "Cd", "Cd", "Cd", "Cd", "Te", "Cd", "Cd", "Te", "Te", "Cd", "Cd", "Cd", "Te", "Te", "Te", "Te", "Cd", "Cd", "Te", "Te", "Te", "Te", "Al", "Al", "Al", "Al", "Al", "Al", "Al", "Al", "Al", "Al", "Al", "Al", "Ti", "Ti", "Ti", "Ti", "Ti", "Ti", "Al", "Ti", "Ti", "Al", "Al", "Al", "Al", "Al", "Al", "Al", "Al", "Al", "Al", "Al", "Al", "Al", "Al", "Al", "Ti", "Ti", "Ti", "Ti", "Al", "Al", "Al", "Al", "Ti", "Ti", "Ti", "Ti", "Al", "Al", "Al", "Al", "Al", "Al", "Al", "Al", "Al", "Al", "Al", "Al"], "cartesian_positions_angstrom": [[-2.27, 8.864, -16.369], [-4.59, 5.59, -16.308], [3.519, 7.217, -16.275], [-4.896, 8.254, -16.295], [-2.577, 11.53, -16.284], [-5.441, 11.096, -16.276], [0.364, 9.485, -16.267], [1.216, 3.916, -16.24], [-1.399, 3.369, -16.258], [-7.793, 7.803, -16.257], [0.905, 6.607, -16.209], [-1.964, 6.171, -16.203], [-6.171, 6.717, -14.405], [-3.779, 9.919, -14.35], [-4.169, 12.627, -14.341], [-0.729, 7.809, -14.334], [-3.058, 4.451, -14.34], [-6.446, 9.393, -14.304], [1.967, 8.313, -14.307], [-1.15, 10.486, -14.253], [-0.365, 5.057, -14.233], [-3.413, 7.286, -14.216], [2.373, 5.521, -14.202], [0.035, 2.231, -14.15], [-4.696, 5.703, -12.328], [0.416, 8.346, -11.946], [1.667, 2.945, -11.888], [3.957, 5.83, -11.845], [-1.571, 1.946, -11.765], [-0.757, 4.628, -11.52], [-2.373, 8.424, -9.516], [-6.976, 8.303, -9.373], [-0.216, 6.638, -9.254], [2.351, 8.145, -9.056], [-9.193, 6.643, -8.981], [-4.56, 6.853, -8.996], [-4.692, 4.924, -6.99], [-4.593, 11.385, -6.906], [0.002, 4.956, -6.99], [-2.295, 9.692, -7.025], [-6.985, 9.853, -6.941], [-2.317, 3.387, -6.855], [-2.32, 8.201, -4.639], [-6.959, 8.201, -4.639], [-2.32, 1.64, -4.639], [-4.639, 6.561, -4.639], [-9.278, 6.561, -4.639], [0.0, 6.561, -4.639], [-4.639, 4.92, -2.32], [-4.639, 11.481, -2.32], [0.0, 4.92, -2.32], [-2.32, 9.841, -2.32], [-6.959, 9.841, -2.32], [-2.32, 3.28, -2.32], [-2.32, 8.201, 0.0], [-6.959, 8.201, 0.0], [-2.32, 1.64, 0.0], [-4.639, 6.561, 0.0], [-9.278, 6.561, 0.0], [0.0, 6.561, 0.0], [-4.639, 4.92, 2.32], [-4.639, 11.481, 2.32], [0.0, 4.92, 2.32], [-2.32, 9.841, 2.32], [-6.959, 9.841, 2.32], [-2.32, 3.28, 2.32], [-2.32, 8.201, 4.639], [-6.959, 8.201, 4.639], [-2.32, 1.64, 4.639], [-4.639, 6.561, 4.639], [-9.278, 6.561, 4.639], [0.0, 6.561, 4.639], [-4.639, 4.896, 6.92], [-4.649, 11.497, 6.984], [0.006, 4.955, 7.01], [-2.333, 9.863, 6.898], [-6.969, 9.858, 6.923], [-2.295, 3.289, 6.936], [-0.027, 0.042, 9.271], [-2.349, 8.167, 9.194], [0.03, 6.636, 9.302], [-4.65, 6.5, 9.226], [-6.963, 8.201, 9.268], [-2.3, 1.702, 9.32], [-2.244, 10.193, 11.063], [2.238, 3.612, 11.221], [-2.37, 3.416, 11.567], [-4.627, 5.063, 11.601], [-4.644, 11.538, 11.638], [-0.06, 5.114, 11.745], [-2.179, 1.791, 14.02], [4.402, 6.318, 14.199], [0.346, 6.316, 14.328], [-6.685, 6.514, 14.423], [-1.544, 9.089, 14.833], [2.403, 3.672, 14.83], [-3.24, 5.472, 14.864], [-4.778, 3.998, 16.751], [3.333, 5.635, 16.776], [-1.759, 1.802, 16.786], [-2.521, 7.271, 16.793], [0.99, 2.336, 16.813], [-7.923, 6.196, 16.825], [-5.3, 6.709, 16.841], [0.566, 5.171, 16.85], [0.18, 7.756, 16.899], [-2.914, 10.052, 16.963], [-2.021, 4.527, 16.973], [-5.543, 9.401, 16.983], [-0.472, 3.408, 18.769], [-3.365, 2.912, 18.78], [-6.267, 5.04, 18.806], [-3.982, 8.27, 18.806], [1.852, 6.654, 18.812], [-4.511, 11.157, 18.825], [2.138, 3.995, 18.84], [-6.858, 7.875, 18.861], [-1.037, 6.28, 18.874], [-3.652, 5.611, 18.884], [-1.357, 8.928, 18.889], [-0.188, 0.716, 18.878], [-2.947, 10.049, 20.868], [-5.264, 6.757, 20.866], [-1.783, 1.845, 20.859], [0.541, 5.124, 20.862], [3.301, 5.631, 20.865], [0.968, 2.363, 20.864], [-4.818, 3.986, 20.858], [-2.513, 7.279, 20.876], [0.268, 7.78, 20.867], [-2.053, 4.491, 20.863], [-7.861, 6.138, 20.869], [-5.536, 9.415, 20.865], [1.839, 6.666, 22.888], [-0.486, 3.382, 22.891], [-6.279, 5.028, 22.897], [-3.966, 8.3, 22.895], [-0.178, 0.709, 22.884], [2.142, 3.988, 22.884], [-3.662, 5.629, 22.893], [-1.345, 8.914, 22.894], [-4.512, 11.154, 22.889], [-6.833, 7.875, 22.885], [-3.361, 2.954, 22.889], [-1.04, 6.241, 22.886], [-2.938, 10.042, 24.923], [-5.257, 6.765, 24.935], [-1.788, 1.842, 24.907], [0.534, 5.12, 24.887], [3.304, 5.627, 24.903], [0.994, 2.34, 24.912], [-4.818, 3.993, 24.923], [-2.509, 7.272, 24.927], [0.251, 7.78, 24.914], [-2.069, 4.5, 24.913], [-7.848, 6.139, 24.917], [-5.526, 9.41, 24.919]]}, "structure_relaxed_in_r2scan": {"lattice_angstrom": [[4.639, 6.561, 0.0], [-9.278, 6.561, 0.0], [-4.866, 1.682, 43.242]], "species": ["Al", "Al", "Al", "Ti", "Ti", "Ti", "Ti", "Al", "Ti", "Ti", "Ti", "Ti", "Al", "Al", "Al", "Al", "Al", "Al", "Al", "Al", "Al", "Al", "Al", "Al", "Te", "Te", "Cd", "Te", "Ti", "Te", "Te", "Te", "Cd", "Te", "Cd", "Cd", "Te", "Te", "Te", "Cd", "Cd", "Cd", "Te", "Te", "Te", "Cd", "Cd", "Cd", "Te", "Te", "Te", "Cd", "Cd", "Cd", "Te", "Te", "Te", "Cd", "Cd", "Cd", "Te", "Te", "Te", "Cd", "Cd", "Cd", "Te", "Te", "Te", "Cd", "Cd", "Cd", "Te", "Te", "Te", "Cd", "Cd", "Cd", "Cd", "Te", "Cd", "Cd", "Te", "Te", "Cd", "Cd", "Cd", "Te", "Te", "Te", "Te", "Cd", "Cd", "Te", "Te", "Te", "Te", "Al", "Al", "Al", "Al", "Al", "Al", "Al", "Al", "Al", "Al", "Al", "Al", "Ti", "Ti", "Ti", "Ti", "Ti", "Ti", "Al", "Ti", "Ti", "Al", "Al", "Al", "Al", "Al", "Al", "Al", "Al", "Al", "Al", "Al", "Al", "Al", "Al", "Al", "Ti", "Ti", "Ti", "Ti", "Al", "Al", "Al", "Al", "Ti", "Ti", "Ti", "Ti", "Al", "Al", "Al", "Al", "Al", "Al", "Al", "Al", "Al", "Al", "Al", "Al"], "cartesian_positions_angstrom": [[-2.269, 8.864, -16.359], [-4.596, 5.597, -16.299], [3.514, 7.224, -16.261], [-4.893, 8.273, -16.321], [-2.587, 11.529, -16.314], [-5.447, 11.112, -16.268], [0.354, 9.466, -16.282], [1.206, 3.911, -16.192], [-1.412, 3.372, -16.254], [-7.795, 7.802, -16.276], [0.892, 6.583, -16.203], [-1.961, 6.196, -16.211], [-6.164, 6.708, -14.413], [-3.784, 9.914, -14.386], [-4.168, 12.624, -14.334], [-0.726, 7.807, -14.305], [-3.075, 4.476, -14.389], [-6.458, 9.372, -14.335], [1.95, 8.311, -14.294], [-1.162, 10.481, -14.251], [-0.384, 5.062, -14.209], [-3.411, 7.299, -14.195], [2.408, 5.546, -14.155], [0.015, 2.202, -14.137], [-4.726, 5.713, -12.309], [0.429, 8.325, -11.932], [1.725, 3.046, -11.924], [4.119, 5.797, -11.795], [-1.521, 1.866, -11.85], [-0.723, 4.584, -11.493], [-2.41, 8.429, -9.52], [-6.983, 8.318, -9.376], [-0.207, 6.665, -9.314], [2.352, 8.105, -9.049], [-9.195, 6.639, -8.956], [-4.589, 6.87, -8.973], [-4.684, 4.912, -6.969], [-4.6, 11.374, -6.864], [-0.008, 4.982, -6.986], [-2.3, 9.692, -7.052], [-7.01, 9.86, -6.979], [-2.297, 3.364, -6.909], [-2.32, 8.201, -4.639], [-6.959, 8.201, -4.639], [-2.32, 1.64, -4.639], [-4.639, 6.561, -4.639], [-9.278, 6.561, -4.639], [0.0, 6.561, -4.639], [-4.639, 4.92, -2.32], [-4.639, 11.481, -2.32], [0.0, 4.92, -2.32], [-2.32, 9.841, -2.32], [-6.959, 9.841, -2.32], [-2.32, 3.28, -2.32], [-2.32, 8.201, 0.0], [-6.959, 8.201, 0.0], [-2.32, 1.64, 0.0], [-4.639, 6.561, 0.0], [-9.278, 6.561, 0.0], [0.0, 6.561, 0.0], [-4.639, 4.92, 2.32], [-4.639, 11.481, 2.32], [0.0, 4.92, 2.32], [-2.32, 9.841, 2.32], [-6.959, 9.841, 2.32], [-2.32, 3.28, 2.32], [-2.32, 8.201, 4.639], [-6.959, 8.201, 4.639], [-2.32, 1.64, 4.639], [-4.639, 6.561, 4.639], [-9.278, 6.561, 4.639], [0.0, 6.561, 4.639], [-4.637, 4.895, 6.899], [-4.648, 11.498, 6.978], [0.006, 4.951, 6.983], [-2.336, 9.859, 6.921], [-6.97, 9.849, 6.946], [-2.294, 3.285, 6.949], [-0.025, -0.0, 9.325], [-2.344, 8.169, 9.196], [0.034, 6.615, 9.304], [-4.645, 6.494, 9.221], [-6.967, 8.187, 9.262], [-2.292, 1.678, 9.282], [-2.264, 10.199, 11.089], [2.254, 3.621, 11.214], [-2.376, 3.389, 11.548], [-4.621, 5.049, 11.572], [-4.645, 11.54, 11.684], [-0.06, 5.09, 11.694], [-2.194, 1.809, 13.948], [4.468, 6.501, 14.302], [0.354, 6.283, 14.341], [-6.646, 6.524, 14.38], [-1.555, 9.093, 14.83], [2.419, 3.697, 14.84], [-3.234, 5.474, 14.881], [-4.791, 3.995, 16.749], [3.343, 5.647, 16.786], [-1.759, 1.804, 16.792], [-2.522, 7.263, 16.819], [0.985, 2.351, 16.79], [-7.903, 6.188, 16.83], [-5.298, 6.718, 16.833], [0.549, 5.185, 16.86], [0.176, 7.767, 16.921], [-2.918, 10.024, 16.977], [-2.04, 4.518, 16.992], [-5.541, 9.415, 16.995], [-0.479, 3.401, 18.781], [-3.372, 2.909, 18.793], [-6.262, 5.048, 18.806], [-3.996, 8.257, 18.831], [1.849, 6.68, 18.812], [-4.494, 11.174, 18.836], [2.141, 4.004, 18.831], [-6.869, 7.864, 18.84], [-1.029, 6.267, 18.89], [-3.656, 5.609, 18.866], [-1.366, 8.922, 18.878], [-0.194, 0.715, 18.864], [-2.946, 10.043, 20.869], [-5.264, 6.753, 20.866], [-1.78, 1.838, 20.869], [0.55, 5.118, 20.865], [3.302, 5.633, 20.872], [0.969, 2.359, 20.871], [-4.819, 3.984, 20.863], [-2.514, 7.274, 20.878], [0.258, 7.783, 20.876], [-2.057, 4.492, 20.862], [-7.867, 6.142, 20.867], [-5.546, 9.416, 20.867], [1.834, 6.667, 22.906], [-0.497, 3.381, 22.908], [-6.28, 5.036, 22.906], [-3.971, 8.296, 22.902], [-0.179, 0.703, 22.9], [2.14, 3.983, 22.893], [-3.656, 5.626, 22.913], [-1.35, 8.917, 22.907], [-4.507, 11.146, 22.908], [-6.832, 7.867, 22.896], [-3.364, 2.954, 22.896], [-1.035, 6.24, 22.89], [-2.931, 10.032, 24.945], [-5.254, 6.759, 24.957], [-1.784, 1.839, 24.926], [0.538, 5.114, 24.917], [3.305, 5.622, 24.919], [0.993, 2.336, 24.931], [-4.826, 3.987, 24.945], [-2.509, 7.268, 24.944], [0.241, 7.784, 24.933], [-2.075, 4.504, 24.935], [-7.855, 6.136, 24.94], [-5.531, 9.404, 24.946]]}}], "notes_on_the_results": {"notes": ["in cell 3 the two interfaces together are rich in the semiconductor's anions, as the search could choose among a face's endings and add atoms; a real contact with fewer to draw on could have another barrier", "at electron barriers under 0.12 eV the Fermi level is inside r²SCAN's own conduction band, whose electrons may hold the barrier up", "the search could add or remove atoms at the chemical potentials given, as if from a reservoir, and the interface energy includes what that gained; had the two crystals been their only source, with pure elements left over, the same cells would give 1.59 J/m², or less if those elements reacted in turn", "the calculated gap is 0.2 to 0.4 eV narrower than the measured one"]}, "run_times": ["structure search with the learned potential PET-MAD, 4 runs (153 to 171 atoms): 747 to 1,295 s each on 16 vCPUs (AMD EPYC).", "r²SCAN relaxation in our DFT code, 3 runs (157 to 171 atoms): 230 to 416 s each on 16 vCPUs (AMD EPYC, Intel Xeon).", "r²SCAN single point in our DFT code (171 atoms): 249 s on 60 vCPUs (AMD EPYC).", "r²SCAN single point in our DFT code, 2 runs (157 to 167 atoms): 174 to 405 s each on 16 vCPUs (AMD EPYC, Intel Xeon)."]}